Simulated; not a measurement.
{"formula": "AlV3O9", "space_group": "C2/c", "property": "quasiparticle band gap", "method": {"name": "G₀W₀ from r²SCAN with the DFT code's correction for the incomplete basis, without phonons or spin–orbit coupling", "program": "The DFT code, with the basis correction from", "known_error": "In our tests on 28 compounds of Ti, V or Cr, G₀W₀ from r²SCAN with the basis correction and the self-energy's diagonal alone missed 9 measured band gaps by 0.3 eV on average (by 6% in the median) and by 0.9 at worst, and was too wide in 7 and too narrow in 2. It lay from 0.27 eV below to 2.61 eV above the 19 measured optical gaps, which excitons can lower, and differed from them by 32% in the median. Spin–orbit coupling was included in 24 of those tests."}, "notes": ["Excitons absorb light below this gap: by some tens of meV in a covalent semiconductor, by up to several tenths of an eV in an oxide, and by 1 to 4 eV where molecular ions or separate groups, such as NO₂⁻ or VO₄³⁻, hold them.", "Coordinates of k are in the reciprocal axes of the conventional cell."], "caution": "Some of these results are doubtful; see the notes after them.", "values": {"band_gap_eV": 4.33, "gap_type": "direct, or nearly so", "valence_top_at": "zone-boundary point k = (1, 0, 0)", "conduction_bottom_at": "zone-boundary point k = (1, 0, 0)", "least_direct_gap_eV": 4.33, "numerical_error_eV": 0.25, "quasiparticle_weight_at_valence_top": 0.72, "quasiparticle_weight_at_conduction_bottom": 0.73, "gap_between_the_same_states_in_r²SCAN_eV": 2.76, "gap_between_the_same_states_with_bare_exchange_eV": 14.6}, "structure": {"cell": {"a": 13.834, "b": 6.854, "c": 9.838, "beta": 125.85}, "sites": [["Al", "4c", 0.25, 0.25, 0], ["V", "4e", 0, 0.4858, 0.25], ["V", "8f", 0.1248, 0.1031, 0.1823], ["O", "4a", 0, 0, 0], ["O", "8f", 0.0734, 0.3337, 0.1939], ["O", "8f", 0.1033, 0.3762, 0.9076], ["O", "8f", 0.1693, 0.0355, 0.8476], ["O", "8f", 0.2333, 0.1294, 0.1586]], "relaxed_in": "r²SCAN", "starting_structure": "a calculated one from the Alexandria database"}, "ground_state": {"method": "r²SCAN", "program": "dft", "energy_above_hull_meV_per_atom": 7, "band_gap_eV": 2.74, "magnetic_order": "none"}, "notes_on_the_results": {"notes": ["Other k-points, in another valley or along a flat band, lie so near an edge in energy that whether the gap is direct is too close to tell. Taken at face value, the valence band is about as high at Γ as at the zone-boundary point k = (1, 0, 0).", "In r²SCAN the valence-band top is at Γ, where G₀W₀'s band is too near its own top to tell which is higher.", "On 16 k-points, with the screening and the empty bands cut off at 100 eV, G₀W₀'s gap is an unconverged 4.64 eV between the final edge states. Extrapolating the mesh, from 8 and 16 points, changes that by −0.02 eV. The DFT code's own correction for the incomplete basis, taken from two further runs on that finer mesh, one without it and one with it and with the program's own choice of bands and screening cutoff, changes it by −0.29 eV. The numerical error is about ±0.25 eV, mostly from the basis. The basis's share of that error isn't measured for this crystal, but is taken as 40% of the correction, and at least 0.25 eV.", "The compact d levels of V converge very slowly with the basis in GW, so where they form a band edge, the gap rests on the DFT code's correction for that basis, and may be off by a few tenths of an eV. Its accuracy isn't established for V, where the error may be larger.", "As is usual, this G₀W₀ takes only the self-energy's diagonal, and linearises the quasiparticle equation. The weights Z are from the runs without the basis correction.", "The DFT code gives the quasiparticle levels and their correction for the basis, and our own scripts extrapolate them in k-points and interpolate them onto a denser mesh of k-points."]}, "run_times": {"this_property": ["G₀W₀@r²SCAN quasiparticle energies with their ground state, 2 runs (26 atoms, 954 bands, 100 eV screening cutoff): 31 s (2×2×2 k-mesh) and 38 s (16 k-points) on 16 vCPUs (AMD EPYC).", "r²SCAN single point with band energies (26 atoms, 30 k-points, bands at 4 k-points): 10 s on 4 vCPUs (AMD EPYC).", "G₀W₀@r²SCAN quasiparticle energies without the basis correction, with their ground state (26 atoms, 16 k-points, 954 bands, 100 eV screening cutoff): 2.0 min on 4 vCPUs (Intel Xeon).", "G₀W₀@r²SCAN quasiparticle energies with the basis correction, with their ground state (26 atoms, 16 k-points, 627 bands, 101 eV screening cutoff): 2.0 min on 4 vCPUs (Intel Xeon).", "Together these used 35 vCPU-minutes."]}}